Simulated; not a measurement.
{"material": "amorphous Mg₂Sc₂O₅ on GaN", "family": "amorphous insulators on GaN and silicon carbide", "design": {"channel": "GaN", "host": "Sc", "guest": "Mg", "share": 0.5, "nitrogen": 0}, "what": "one cell of amorphous Mg₂Sc₂O₅", "formula": "Mg26Sc26O65", "method": "Quenched from the melt with the learned potential PET-MAD, which also gave the vibrations, and relaxed with its cell in r²SCAN (our DFT code). The gap with vibrations is from one snapshot, so its difference from the gap at rest is noisy. A gap is at Γ. It passes over one filled level for every 20 anions, and up to as many empty ones that are spread over fewer than ten atoms. The optical permittivity is from r²SCAN in VASP.", "check_against_measurements": {"summary": "Barriers for holes were compared with 18 photoemission values from three groups, mostly of simple oxides on GaN. A change of insulator within one group's values was 0.63 eV off, against 1.03 eV for predicting no change, but among the metal oxides alone it was hardly better than predicting no change. Barriers for electrons failed the same check (1.6 eV off, no better than no change), and oxynitrides, the interface's own dipole and the other properties are unchecked.", "properties": {"barrier for holes": {"bar": "missed, with an error in a change of 0.63 eV, where 0.5 was allowed and predicting no change gives 1.03", "least_change_taken_as_resolved": "0.65 eV"}}, "failed": {"barrier for electrons": "an error in a change of 1.63 eV, against a bar of 0.50 and 1.60 for predicting no change"}}, "known_limit": "Against 12 measured cases on GaN and SiC, ten of this method's conduction edges were within about 0.8 eV, as often high as low. MgO's was about 3 eV too low, and that of an oxide of Al and Ti 1.5 eV too high. So a change in the barrier for electrons between insulators was no better than predicting none.", "caveats": ["By our own rule, a cell is partly crystallised if its cations' strongest Bragg peak is over half a perfect crystal's. Glassy ones have 0.15 to 0.4 of it, and some lie between.", "The hybrid's gaps of these glasses can miss those of real films by about 2 eV either way. Silica's is 9.9 eV against a measured 8.9 (Afanas'ev and Stesmans, 2000), and MgO's barriers on GaN are 2.3 eV for holes and 0.1 for electrons, against a measured 1.2 and 2.8 (Supardan and colleagues, 2019)."], "quench_ps": 14.7, "partly_crystallised": false, "density_g_cm3": 3.338, "optical_permittivity_zz": 3.555, "gap_ev": {"r2scan": 4.355, "hse06": 5.355, "dielectric_dependent_pbe0": 6.383, "dielectric_dependent_pbe0_with_vibrations": 6.032}, "cations": {"Mg": {"anions_around": 4.769, "median_bond_angstrom": 2.026}, "Sc": {"anions_around": 5.692, "median_bond_angstrom": 2.106}}, "largest_force_left_ev_angstrom": 0.042, "structure_from_learned_potential": {"lattice_angstrom": [[11.243, 0.0, 0.0], [0.0, 11.243, 0.0], [0.0, 0.0, 11.243]], "sites_fractional": [["O", 0.9018, 0.2303, 0.7499], ["Mg", 0.4113, 0.8181, 0.8252], ["Sc", 0.0155, 0.9061, 0.3823], ["O", 0.8562, 0.7798, 0.8486], ["Mg", 0.9652, 0.6457, 0.8117], ["O", 0.6024, 0.4891, 0.0587], ["Sc", 0.4566, 0.6843, 0.2816], ["Sc", 0.763, 0.0473, 0.3858], ["Sc", 0.6065, 0.4912, 0.7375], ["Sc", 0.286, 0.0566, 0.6843], ["O", 0.4938, 0.7741, 0.4433], ["Mg", 0.9415, 0.2769, 0.1012], ["O", 0.1443, 0.5843, 0.839], ["Sc", 0.4946, 0.9616, 0.3867], ["O", 0.2233, 0.1206, 0.1025], ["O", 0.1205, 0.8117, 0.2645], ["Mg", 0.1672, 0.4172, 0.3383], ["Mg", 0.7109, 0.2985, 0.2609], ["O", 0.4274, 0.9949, 0.559], ["Sc", 0.7659, 0.8067, 0.1895], ["O", 0.7832, 0.7345, 0.6171], ["O", 0.6606, 0.9577, 0.5081], ["O", 0.4069, 0.2299, 0.9618], ["O", 0.8329, 0.1758, 0.244], ["O", 0.2478, 0.6765, 0.5541], ["Sc", 0.8673, 0.4068, 0.7516], ["O", 0.5342, 0.5226, 0.33], ["O", 0.0787, 0.301, 0.9682], ["Sc", 0.9405, 0.5143, 0.2418], ["O", 0.5524, 0.278, 0.182], ["O", 0.0533, 0.7723, 0.7276], ["Sc", 0.0478, 0.1636, 0.8482], ["O", 0.4787, 0.4003, 0.8186], ["O", 0.0398, 0.8777, 0.0148], ["O", 0.673, 0.6055, 0.8581], ["O", 0.5378, 0.819, 0.6885], ["Sc", 0.527, 0.6347, 0.9881], ["Mg", 0.4174, 0.8407, 0.0845], ["Sc", 0.09, 0.4829, 0.9729], ["O", 0.8568, 0.1748, 0.4868], ["Sc", 0.3694, 0.5369, 0.5067], ["Sc", 0.3672, 0.8207, 0.5634], ["Mg", 0.1379, 0.5889, 0.6626], ["Mg", 0.2797, 0.5381, 0.1503], ["O", 0.2589, 0.4618, 0.6552], ["Mg", 0.7635, 0.4913, 0.9803], ["Mg", 0.6329, 0.7726, 0.5431], ["Sc", 0.2266, 0.1842, 0.283], ["O", 0.8499, 0.909, 0.3162], ["O", 0.4195, 0.6405, 0.8413], ["O", 0.1303, 0.176, 0.671], ["O", 0.3615, 0.2151, 0.6559], ["Mg", 0.0454, 0.7392, 0.1276], ["O", 0.8815, 0.6785, 0.1618], ["O", 0.0434, 0.5375, 0.3927], ["Mg", 0.4631, 0.3583, 0.319], ["Mg", 0.9752, 0.2168, 0.3522], ["O", 0.9773, 0.9951, 0.7933], ["O", 0.664, 0.1581, 0.9831], ["O", 0.2282, 0.8973, 0.4655], ["O", 0.2725, 0.4544, 0.992], ["Mg", 0.0699, 0.0306, 0.1109], ["Mg", 0.7451, 0.184, 0.8279], ["O", 0.0104, 0.7494, 0.4844], ["Mg", 0.7708, 0.0919, 0.1092], ["Mg", 0.2568, 0.2907, 0.0464], ["O", 0.4441, 0.039, 0.8045], ["O", 0.9678, 0.5361, 0.6601], ["O", 0.3689, 0.0883, 0.3163], ["O", 0.5329, 0.5543, 0.5852], ["Sc", 0.147, 0.8815, 0.8592], ["O", 0.2694, 0.8723, 0.7124], ["Sc", 0.3193, 0.5041, 0.8283], ["O", 0.6211, 0.0369, 0.2814], ["Mg", 0.7156, 0.261, 0.5569], ["Mg", 0.6078, 0.9832, 0.9576], ["O", 0.4025, 0.8605, 0.2566], ["Sc", 0.5782, 0.0028, 0.6659], ["Sc", 0.3388, 0.0566, 0.9694], ["O", 0.134, 0.2603, 0.4274], ["O", 0.4746, 0.0041, 0.0653], ["Mg", 0.4944, 0.1155, 0.1905], ["O", 0.0977, 0.57, 0.1302], ["Mg", 0.2518, 0.9289, 0.2982], ["Mg", 0.9723, 0.1291, 0.6113], ["O", 0.9195, 0.5042, 0.9037], ["Mg", 0.1553, 0.681, 0.3875], ["O", 0.9899, 0.9661, 0.5534], ["Mg", 0.1326, 0.8308, 0.5891], ["O", 0.7913, 0.5489, 0.3725], ["O", 0.9336, 0.1105, 0.0174], ["O", 0.6278, 0.1811, 0.6916], ["O", 0.0836, 0.0573, 0.2886], ["Sc", 0.9045, 0.6086, 0.5056], ["O", 0.8071, 0.4162, 0.1486], ["O", 0.715, 0.9688, 0.8045], ["Sc", 0.8829, 0.9345, 0.9327], ["O", 0.72, 0.3636, 0.8622], ["O", 0.286, 0.3468, 0.2165], ["O", 0.7397, 0.4259, 0.6233], ["O", 0.5548, 0.8108, 0.94], ["Sc", 0.9054, 0.8614, 0.6732], ["O", 0.3964, 0.6629, 0.1081], ["O", 0.2981, 0.8707, 0.9569], ["Mg", 0.6474, 0.4813, 0.4657], ["O", 0.7538, 0.9282, 0.0596], ["O", 0.3412, 0.3757, 0.449], ["Mg", 0.674, 0.5465, 0.2193], ["O", 0.6199, 0.712, 0.1906], ["Sc", 0.2319, 0.3024, 0.5759], ["O", 0.1961, 0.0581, 0.8549], ["Sc", 0.5662, 0.3172, 0.0092], ["O", 0.2952, 0.589, 0.3288], ["Sc", 0.6805, 0.7754, 0.8055], ["Sc", 0.4736, 0.2252, 0.782], ["O", 0.0249, 0.3461, 0.2364], ["O", 0.6323, 0.3125, 0.4144]]}, "structure_after_r2scan": {"lattice_angstrom": [[11.151, -0.081, 0.156], [-0.081, 11.417, -0.124], [0.156, -0.124, 11.104]], "sites_fractional": [["O", 0.8979, 0.2356, 0.7504], ["Mg", 0.4199, 0.8146, 0.8376], ["Sc", 0.0179, 0.9159, 0.3966], ["O", 0.867, 0.7804, 0.8584], ["Mg", 0.9662, 0.6439, 0.8211], ["O", 0.5829, 0.4829, 0.0628], ["Sc", 0.446, 0.6875, 0.2823], ["Sc", 0.7788, 0.0383, 0.4087], ["Sc", 0.5789, 0.517, 0.7402], ["Sc", 0.2747, 0.0319, 0.6464], ["O", 0.5141, 0.7701, 0.4366], ["Mg", 0.958, 0.254, 0.087], ["O", 0.1423, 0.5731, 0.8339], ["Sc", 0.5054, 0.9497, 0.3965], ["O", 0.2299, 0.1258, 0.0969], ["O", 0.1285, 0.8146, 0.2814], ["Mg", 0.1559, 0.4216, 0.3225], ["Mg", 0.72, 0.304, 0.2625], ["O", 0.4327, 0.9607, 0.5626], ["Sc", 0.7672, 0.8053, 0.1917], ["O", 0.7901, 0.74, 0.6343], ["O", 0.6643, 0.9437, 0.5058], ["O", 0.4154, 0.2318, 0.9484], ["O", 0.8451, 0.1908, 0.222], ["O", 0.2529, 0.673, 0.5404], ["Sc", 0.8493, 0.4088, 0.7591], ["O", 0.5102, 0.5285, 0.3399], ["O", 0.0878, 0.2959, 0.9546], ["Sc", 0.9434, 0.5253, 0.223], ["O", 0.5603, 0.2673, 0.187], ["O", 0.0664, 0.7652, 0.7314], ["Sc", 0.0576, 0.1544, 0.8346], ["O", 0.4619, 0.3939, 0.7752], ["O", 0.0494, 0.8767, 0.0175], ["O", 0.6776, 0.6044, 0.8685], ["O", 0.555, 0.8078, 0.697], ["Sc", 0.5309, 0.6386, 0.0002], ["Mg", 0.412, 0.8479, 0.0937], ["Sc", 0.0891, 0.4744, 0.9693], ["O", 0.8471, 0.2017, 0.474], ["Sc", 0.3581, 0.5214, 0.4881], ["Sc", 0.4175, 0.7712, 0.5915], ["Mg", 0.1299, 0.5803, 0.6581], ["Mg", 0.2806, 0.5337, 0.1412], ["O", 0.2461, 0.4547, 0.6386], ["Mg", 0.7528, 0.4911, 0.9908], ["Mg", 0.6724, 0.7641, 0.5109], ["Sc", 0.2337, 0.1891, 0.2797], ["O", 0.8577, 0.9116, 0.3093], ["O", 0.4329, 0.6288, 0.8377], ["O", 0.1201, 0.17, 0.6551], ["O", 0.3571, 0.1878, 0.6387], ["Mg", 0.0572, 0.7482, 0.1328], ["O", 0.89, 0.6883, 0.1642], ["O", 0.0183, 0.546, 0.3872], ["Mg", 0.4707, 0.357, 0.3144], ["Mg", 0.9713, 0.232, 0.3399], ["O", 0.9932, 0.9844, 0.7877], ["O", 0.6745, 0.1486, 0.9904], ["O", 0.1849, 0.9488, 0.501], ["O", 0.2748, 0.4519, 0.9818], ["Mg", 0.0821, 0.0267, 0.1113], ["Mg", 0.7446, 0.1767, 0.8276], ["O", 0.0103, 0.763, 0.5032], ["Mg", 0.7487, 0.0808, 0.1353], ["Mg", 0.2618, 0.2897, 0.0353], ["O", 0.4733, 0.0323, 0.8149], ["O", 0.9553, 0.5375, 0.6646], ["O", 0.367, 0.0882, 0.3288], ["O", 0.502, 0.5797, 0.5881], ["Sc", 0.1547, 0.8805, 0.8565], ["O", 0.2907, 0.8511, 0.7139], ["Sc", 0.3159, 0.5001, 0.8165], ["O", 0.6353, 0.0406, 0.2888], ["Mg", 0.7033, 0.2788, 0.552], ["Mg", 0.6085, 0.9831, 0.9559], ["O", 0.3948, 0.8602, 0.2727], ["Sc", 0.5903, 0.9903, 0.6742], ["Sc", 0.3482, 0.057, 0.9621], ["O", 0.1262, 0.2744, 0.4156], ["O", 0.4746, 0.0071, 0.0736], ["Mg", 0.4977, 0.1096, 0.2068], ["O", 0.1007, 0.5769, 0.1229], ["Mg", 0.2516, 0.9433, 0.3285], ["Mg", 0.9557, 0.1469, 0.5995], ["O", 0.9144, 0.4988, 0.9132], ["Mg", 0.1437, 0.6749, 0.3827], ["O", 0.9167, 0.9876, 0.5377], ["Mg", 0.1631, 0.8083, 0.5936], ["O", 0.7461, 0.6203, 0.4136], ["O", 0.9592, 0.0995, 0.0052], ["O", 0.6331, 0.1735, 0.6811], ["O", 0.0897, 0.0606, 0.2897], ["Sc", 0.8942, 0.6203, 0.5175], ["O", 0.7866, 0.4466, 0.1747], ["O", 0.7271, 0.9658, 0.8045], ["Sc", 0.8917, 0.9388, 0.9376], ["O", 0.7104, 0.3543, 0.8788], ["O", 0.287, 0.347, 0.2067], ["O", 0.7163, 0.4398, 0.6334], ["O", 0.5578, 0.8101, 0.9477], ["Sc", 0.921, 0.8614, 0.6702], ["O", 0.3867, 0.6702, 0.1101], ["O", 0.3015, 0.8744, 0.9615], ["Mg", 0.6287, 0.5025, 0.4773], ["O", 0.7569, 0.9246, 0.064], ["O", 0.35, 0.3554, 0.4436], ["Mg", 0.6553, 0.5497, 0.2312], ["O", 0.6128, 0.7077, 0.1832], ["Sc", 0.2314, 0.2905, 0.5674], ["O", 0.2116, 0.0534, 0.8361], ["Sc", 0.5729, 0.3042, 0.0117], ["O", 0.2747, 0.5718, 0.3231], ["Sc", 0.6966, 0.7729, 0.8119], ["Sc", 0.4709, 0.2182, 0.7633], ["O", 0.0218, 0.3595, 0.2136], ["O", 0.6333, 0.3422, 0.4106]]}, "run_times": ["r²SCAN and HSE06 on the channel's crystal in our DFT code (4 atoms): 11 s on 16 vCPUs (Intel Xeon).", "melt, quench and vibrations of the glass with PET-MAD, 6 runs (117 atoms): 1,901 to 2,045 s each on 4 vCPUs (AMD EPYC).", "r²SCAN relaxation of the glass in our DFT code, 6 runs (117 atoms): 92 to 457 s each on 16 vCPUs (AMD EPYC, Intel Xeon).", "levels of the glass in our DFT code, once with HSE06 and twice with dielectric-dependent PBE0, 6 runs (117 atoms): 309 to 605 s each on 16 vCPUs (AMD EPYC, Intel Xeon).", "melt and quench of the insulator on the channel with PET-MAD, 10 runs (303 atoms): 755 to 2,716 s each on 16 vCPUs (AMD EPYC, Intel Xeon).", "r²SCAN relaxation of the stack in our DFT code, 10 runs (393 atoms): 324 to 659 s each on 16 vCPUs (AMD EPYC, Intel Xeon)."]}